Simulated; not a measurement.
{"what": "The least recoil energy that knocks Ge off a surface, as in sputtering and in the ion step of plasma atomic layer etching", "surface": "bare Ge(100), with buckled dimers (p(2×2))", "kick": "It's given to the Ge atom, 25° from the outward normal, towards one azimuth that was drawn at random from those with no atom straight ahead.", "series": "Other records change the material, its ending, the modifier, its coverage, the kicked atoms or the angle.", "method": "Born–Oppenheimer molecular dynamics in plane-wave PAW DFT, with r²SCAN in VASP, a cutoff of 400 eV and no dipole correction. It has a shifted 2×2 mesh, Gaussian smearing of 0.08 eV, whose free energy it follows, and the PAW files Ge and H.", "search": "The kicked atoms are given one common velocity, and the rest start still, at 0 K. Velocity Verlet moves them on VASP's forces, with no thermostat and a time step that keeps each move under about 0.1 Å. As bonds stretch, the electrons are solved again from spin-polarised starts, and a lower state is taken. A trial near the threshold then goes back to about where that state became the lower. The energy that it still gains is added to the outward motion of the kicked atoms and their ligands. A trial ends once the leading atom has turned back, or has come clear, with whatever it carries, by 2.5 Å more than the covalent radii's sum and at least 4 Å, or by 0.8 Å less once it's over the whole slab and pulled by under 0.2 eV/Å. One that does neither in 1.6 ps or 700 steps, or that nears the slab's next image, counts as not leaving. One that is clear counts as leaving if it has energy to spare. That is its kinetic energy along the normal, less the binding that remains and the numerical drift of the total energy, of which a hot molecule, or one with atoms that weren't kicked, is charged only its rise's share. The binding comes from the slab and the fragment calculated apart, each neutral and as it stands. Kicks are tried until one that takes it off and one that doesn't lie within 6%. That assumes that a stronger kick never does less, which can fail where the atom runs into others or can take them with it. Where that seemed likely, a weaker kick was tried too.", "limits": "This is one site and one direction, and counts only the first flight. What leaves is taken to be neutral, and the electrons stay in their lowest state that was found. Their total spin is free to change, which a real flight may be too quick for, and would then cost more. There are no vibrations, which would spread the threshold, and no spin–orbit coupling, which would lower it for a heavy open-shell atom. It isn't the ion energy at which sputtering begins, since an ion passes on only part of its energy, and that has to be turned outwards.", "check_against_measurements": "Three thresholds in r²SCAN were checked against electron-beam damage. A threshold's largest part is the energy to free an atom, which was checked by 24 elements' cohesive energies, without zero-point or spin–orbit terms. In r²SCAN those are a mean of 0.36 eV (6%) off, and the differences between elements 0.51 eV (25%), of which 94% have the right sign. The three thresholds meet the marks that were set beforehand, but those differences miss theirs, of 20%, so a comparison between elemental solids is rough. Ge's own cohesive energy is 3.89 eV, 0.8% over its sublimation enthalpy at 298 K (CODATA, 1989).", "slab": "Ge₅₆H₁₆, over 128 Å². The slab was cut from the bulk crystal, with 7 atomic layers and an H-capped back. The lowest 2 layers and their H are held. The p(2×2) buckling stands in for the real face's closely related c(4×2). Its lattice is r²SCAN+rVV10's, from our DFT code. Its free atoms were relaxed in r²SCAN in VASP, to a largest force of 0.04 eV/Å.", "threshold_in_r²SCAN": {"eV": 5.99, "between_eV": [5.827, 6.147], "found": "as the middle of those two kicks, to within 2.7%", "the_Ge_leaves_just_above_it_as": "Ge", "ratio_to_the_frozen_removal_energy": 1.16}, "the_kicked_atoms": {"about": "In r²SCAN, before the kick. Bonds are judged by distance, up to 1.25 times the covalent radii's sum, but none is counted between a compound's cations, and only one for an H on a non-metal.", "kicked_mass_Da": 72.6, "depth_of_the_Ge_under_the_highest_atom_Å": 0.0, "bonds_to_the_rest_Å": {"Ge–Ge": [2.53, 2.53, 2.54]}, "the_slab's_gap_on_these_k_points_eV": 0.43}, "frozen_removal_energy": {"about": "The energy to take the kicked atoms far away with every atom frozen, theirs and the slab's, as single points on the r²SCAN structure. The slab and the free atoms are each neutral, and each the lowest that a few starting spins led to. The other methods start from r²SCAN's electronic states, and only rVV10 has long-range dispersion. Nothing relaxes, so it's more than a desorption energy.", "eV": {"r²SCAN": 5.15, "r²SCAN+rVV10": 5.29, "PBEsol": 5.23, "RPBE": 4.39, "HSE06": 5.24}, "the_methods": "agree that it costs energy", "spread_eV": 0.9, "spread_%_of_r²SCAN's": 17.5, "moments_in_r²SCAN_μB": {"free Ge": 2, "the slab that is left": 0.99}, "note": "A level of the slab's is partly filled, by the smearing or at only some k-points, so its moment isn't an isolated vacancy's."}, "trials_in_r²SCAN": [{"kick_eV": 5.827, "outcome": "the Ge turned back", "after_fs": 279, "steps_calculated": 65, "highest_rise_Å": 2.75, "gained_by_changes_of_spin_state_eV": 0.01, "drift_of_the_total_energy_%_of_the_kick": 0.1}, {"kick_eV": 6.147, "outcome": "Ge leaves", "after_fs": 203, "steps_calculated": 54, "highest_rise_Å": 3.23, "kinetic_energy_along_the_normal_eV": 0.17, "binding_that_remains_eV": 0.13, "spare_eV": 0.03, "gained_by_changes_of_spin_state_eV": 0.01, "drift_of_the_total_energy_%_of_the_kick": 0.1}, {"kick_eV": 6.485, "outcome": "Ge leaves", "after_fs": 163, "steps_calculated": 50, "highest_rise_Å": 3.23, "drift_of_the_total_energy_%_of_the_kick": 0.2}, {"kick_eV": 8.293, "outcome": "Ge leaves", "after_fs": 106, "steps_calculated": 41, "highest_rise_Å": 3.19, "kinetic_energy_along_the_normal_eV": 2.11, "binding_that_remains_eV": 0.13, "spare_eV": 1.97, "gained_by_changes_of_spin_state_eV": 0.01, "drift_of_the_total_energy_%_of_the_kick": 0.1}], "the_slowest_flight_that_left": {"about": "In r²SCAN, after the kick of 6.147 eV. The rise, the kinetic energy and the pull are along the normal, for the centre of mass of the kicked atoms with any ligands that hung on them, less any that have broken away. Their moment is that within the PAW spheres, which hold only part of it.", "columns": ["fs", "rise_Å", "kinetic_energy_eV", "the_cell's_potential_energy_eV", "pull_back_eV_per_Å", "moment_μB"], "rows": [[14.36, 0.51, 4.36, 0.81, 2.42, 0.0], [32.57, 1.07, 2.76, 2.54, 2.99, 0.0], [52.31, 1.54, 1.59, 3.71, 1.96, 0.46], [81.89, 2.05, 0.85, 4.41, 1.09, 0.63], [118.94, 2.53, 0.44, 4.86, 0.66, 0.69], [172.85, 3.01, 0.22, 5.26, 0.29, 0.74]], "hardest_pull_eV_per_Å": 3.02, "at_a_rise_of_Å": 0.99, "as_Ge_comes_clear": {"angle_from_the_normal_deg": 57, "kinetic_energy_of_its_sideways_motion_eV": 0.42, "kinetic_energy_of_the_slab_eV": 0.19, "largest_move_of_an_atom_of_the_slab_Å": 0.79}}, "least_energy_of_a_particle_that_could_give_the_kick": {"about": "By the kinematics of one elastic head-on collision, from the r²SCAN threshold. They hold only for one direct hit from behind the atom, as by an electron that has crossed a thin foil, and aren't thresholds for a plasma's ions.", "an_ion_eV": {"He": 30.2, "Ne": 8.8, "Ar": 6.54, "Kr": 6.02, "Xe": 6.53}, "an_electron_keV": 170.0}, "tests_of_the_method": {"The frozen removal energy in r²SCAN on a Γ-centred 3×3 mesh": {"eV": 5.23, "difference_eV": 0.08, "difference_%": 1.5}}, "structure": {"about": "In Å, with atoms counted from 0.", "cell": [[11.313, 0.0, 0.0], [0.0, 11.313, 0.0], [0.0, 0.0, 23.7]], "symbols": ["Ge", "Ge", "Ge", "Ge", "Ge", "Ge", "Ge", "Ge", "Ge", "Ge", "Ge", "Ge", "Ge", "Ge", "Ge", "Ge", "Ge", "Ge", "Ge", "Ge", "Ge", "Ge", "Ge", "Ge", "Ge", "Ge", "Ge", "Ge", "Ge", "Ge", "Ge", "Ge", "Ge", "Ge", "Ge", "Ge", "Ge", "Ge", "Ge", "Ge", "Ge", "Ge", "Ge", "Ge", "Ge", "Ge", "Ge", "Ge", "Ge", "Ge", "Ge", "Ge", "Ge", "Ge", "Ge", "Ge", "H", "H", "H", "H", "H", "H", "H", "H", "H", "H", "H", "H", "H", "H", "H", "H"], "positions": [[8.485, 5.657, 2.938], [0.0, 8.485, 2.938], [8.485, 0.0, 2.938], [0.0, 2.828, 2.938], [2.828, 5.657, 2.938], [5.657, 8.485, 2.938], [2.828, 0.0, 2.938], [5.657, 2.828, 2.938], [9.899, 4.243, 4.352], [1.414, 7.071, 4.352], [9.899, 9.899, 4.352], [1.414, 1.414, 4.352], [4.243, 4.243, 4.352], [7.071, 7.071, 4.352], [4.243, 9.899, 4.352], [7.071, 1.414, 4.352], [0.009, 5.649, 5.761], [2.872, 8.441, 5.76], [11.304, 0.01, 5.761], [2.784, 2.873, 5.76], [5.647, 5.666, 5.76], [8.441, 8.53, 5.76], [5.666, 11.304, 5.76], [8.528, 2.785, 5.761], [1.395, 4.266, 7.267], [4.265, 7.052, 7.267], [1.433, 9.874, 7.088], [4.221, 1.436, 7.088], [7.089, 4.218, 7.088], [9.874, 7.091, 7.088], [7.052, 9.922, 7.268], [9.922, 1.396, 7.267], [2.831, 5.659, 8.73], [5.659, 8.487, 8.73], [2.827, -0.001, 8.481], [5.656, 2.826, 8.485], [8.482, 5.654, 8.48], [11.312, 8.48, 8.485], [8.489, 0.001, 8.73], [0.001, 2.832, 8.73], [4.211, 4.092, 10.079], [7.223, 7.103, 10.077], [4.096, 9.873, 10.078], [7.11, 1.57, 10.079], [9.75, 4.218, 10.074], [1.452, 7.224, 10.081], [9.867, 9.747, 10.081], [1.566, 1.449, 10.079], [6.351, 4.965, 10.87], [8.922, 8.045, 11.701], [4.968, 0.701, 10.866], [8.053, 3.273, 11.7], [10.625, 6.355, 10.871], [2.397, 8.926, 11.702], [0.694, 10.621, 10.868], [3.267, 2.393, 11.704], [7.63, 4.815, 2.007], [9.34, 6.498, 2.007], [0.842, 9.34, 2.007], [10.472, 7.63, 2.007], [7.648, 10.459, 2.0], [9.322, 0.855, 2.0], [10.459, 1.992, 2.0], [0.855, 3.665, 2.0], [1.992, 4.802, 2.0], [3.665, 6.511, 2.0], [4.802, 7.648, 2.0], [6.511, 9.322, 2.0], [1.974, 10.472, 2.007], [3.683, 0.842, 2.007], [4.815, 1.974, 2.007], [6.498, 3.683, 2.007]], "held_atoms": [0, 1, 2, 3, 4, 5, 6, 7, 8, 9, 10, 11, 12, 13, 14, 15, 56, 57, 58, 59, 60, 61, 62, 63, 64, 65, 66, 67, 68, 69, 70, 71], "kicked_atoms": [49], "direction_of_the_kick": [-0.038, 0.421, 0.906], "moves_of_over_0.2_Å_by_the_end_of_the_trial_at_6.147_eV": {"Ge 26": [-0.14, -0.05, 0.18], "Ge 36": [-0.03, 0.12, 0.21], "Ge 37": [-0.22, 0.05, 0.33], "Ge 41": [0.18, 0.25, 0.29], "Ge 44": [0.15, 0.31, 0.2], "Ge 45": [-0.26, -0.17, 0.21], "Ge 46": [-0.23, -0.11, 0.44], "Ge 49": [0.55, 2.27, 3.23], "Ge 52": [-0.07, 0.11, 0.78]}}, "run_times": ["r²SCAN relaxation in VASP (72 atoms): 298 s on 32 vCPUs (AMD EPYC).", "single point in VASP (r²SCAN), 8 runs (71 to 72 atoms): 109 to 548 s each on 32 vCPUs (AMD EPYC, Intel Xeon).", "single points of a free atom or molecule in VASP, in several spin states (r²SCAN) (1 atoms): 32 s on 16 vCPUs (AMD EPYC).", "a leg of a r²SCAN trajectory in VASP, 10 runs (72 atoms): 606 to 4,599 s each on 32 vCPUs (AMD EPYC, Intel Xeon).", "single points in VASP (r²SCAN, r²SCAN+rVV10, PBEsol, RPBE), 2 runs (71 to 72 atoms): 175 to 338 s each on 32 vCPUs (AMD EPYC).", "single points of a free atom or molecule in VASP, in several spin states (r²SCAN, r²SCAN+rVV10, PBEsol, RPBE) (1 atoms): 58 s on 16 vCPUs (Intel Xeon).", "r²SCAN single point in VASP, with Bader's charges by critic2 (72 atoms): 169 s on 32 vCPUs (AMD EPYC).", "single points in VASP (r²SCAN, HSE06), 2 runs (71 to 72 atoms): 669 to 1,419 s each on 32 vCPUs (AMD EPYC).", "single points of a free atom or molecule in VASP, in several spin states (r²SCAN, HSE06) (1 atoms): 72 s on 16 vCPUs (AMD EPYC)."]}